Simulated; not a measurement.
{"material": "amorphous Sb₅₉Te₄₁", "family": "selector and phase-change alloys", "design": {"base": "Te", "second": "Sb", "second_percent": 59, "third": null, "third_percent": 0, "fourth": null, "fourth_percent": 0}, "nominal_atomic_percent": {"Sb": 59.0, "Te": 41.0}, "method": "One cell of this glass, which learned potentials quenched from the melt and DFT then relaxed. One cell's values scatter about the glass's. The melts were cooled under a load, which was chosen to bring six trial glasses near their measured densities. So fast a quench leaves more disorder than a real glass has, and the composition may really crystallise or unmix. The cells were relaxed in r²SCAN+rVV10 at one k-point, without spin, first by VASP and then more tightly by our DFT code, which moved this cell's atoms by up to 0.05 Å. The density, the neighbours, the spectrum and HSE06's levels are our DFT code's, of the cells as it left them. The moduli, the formation energy and any dielectric constant are VASP's, of the cells as VASP had left them. A cell counts as relaxed if no force is over 0.15 eV/Å. A learned potential proposes how the ions follow a strain or a field, and directions in which it slides are pinned. That can leave one cell's modulus a fifth too high. The moduli are Voigt's averages, an upper bound. Neighbours are counted within 0.4 Å of the sum of their covalent radii but not across four-membered rings, and their means are over the atoms. The mean bond length averages each kind of bond's median. The formation energy is from the elements' crystals and molecules, whose runs had their own cutoff and k-meshes, with no correction. The electrons' responses are plain r²SCAN's. The spectrum is our DFT code's, of independent electrons on a 2×2×2 mesh, with the empty bands raised by HSE06's shift. Tauc's line is fitted where α is 100,000 to 400,000 per cm. The index is at 1550 nm, from that spectrum alone. The index leaves out the defects' absorption, below the Tauc gap or under 0.25 eV in r²SCAN. A nearly gapless cell's index can be a fifth from the others'. In plain r²SCAN this cell's gap is 0.33 eV at Γ, but 0.17 eV on the spectrum's mesh, so a gap at Γ overstates its band gap.", "check_against_measurements": {"summary": "Against measurements on chalcogenide films and glasses, this method's mean error, and its root-mean-square error in a change, were: density 3% low and 4% (32 cases, and 1 with no value); Young's modulus 14% low and 20% (32 cases); index 7% high and 11% (18 cases); dielectric constant κ 4% high and 24% (8 cases, and 2 with no value); Tauc gap 22% low and 29% (27 cases). Over amorphous materials of all sorts, they were 1% high and 2% for 50 bond lengths, and 1% high and 13% for 53 coordination numbers. Between like materials the Tauc gap did no better than predicting no change. There were too few cases to judge dielectric constant κ. No formation energy or thermal conductivity was compared. The check didn't have our DFT code's relaxation, spectra and levels, so the errors with those are untested.", "properties": {"density": {"bar": "met", "least_change_taken_as_resolved": "10%"}, "Young's modulus": {"bar": "missed, with an error in a change of 20%, against a bar of 13% and 44% for predicting no change", "least_change_taken_as_resolved": "22%"}, "refractive index": {"bar": "missed, with an error in a change of 11%, against a bar of 3.5% and 22% for predicting no change", "least_change_taken_as_resolved": "13%"}, "mean bond length": {"bar": "missed, with an error in a change of 2.7% among films, against a bar of 2% and 22% for predicting no change", "least_change_taken_as_resolved": "4%"}, "mean coordination number": {"bar": "missed, with an error in a change of 13% (15% among films), against a bar of 10% and 69% for predicting no change", "least_change_taken_as_resolved": "17%"}}, "failed": {"Tauc gap, between like materials": "an error in a change of 29%, against a bar of 9% and 24% for predicting no change"}}, "atoms_in_the_cell": {"Sb": 60, "Te": 42}, "density_g_per_cm3": 5.932, "youngs_modulus_gpa": null, "mean_coordination": 2.686, "mean_bond_length_angstrom": 2.886, "formation_energy_ev_per_atom": 0.054, "refractive_index": 5.396, "tauc_gap_ev": 0.393, "bulk_modulus_gpa": null, "shear_modulus_gpa": null, "hse06_gap_between_levels_at_gamma_ev": 0.507, "failures": ["It gave no response to a field. The electrons didn't reach self-consistency."], "structure_from_the_learned_potential": {"cubic_cell_side_angstrom": 14.95, "positions_angstrom": {"Sb": [[11.286, 7.463, 1.747], [7.273, 4.189, 10.615], [7.116, 3.095, 13.915], [14.916, 11.799, 13.422], [1.601, 3.363, 1.659], [4.283, 5.955, 8.073], [5.605, 0.053, 1.49], [13.53, 4.226, 12.648], [12.768, 13.092, 14.942], [1.337, 4.444, 5.623], [7.146, 13.566, 3.632], [9.056, 11.488, 0.202], [10.037, 6.264, 5.951], [1.72, 5.938, 9.314], [10.335, 8.59, 4.194], [13.159, 13.414, 10.902], [2.514, 9.25, 3.476], [6.755, 12.888, 10.445], [3.849, 7.753, 5.614], [10.696, 9.978, 10.914], [8.261, 0.596, 12.937], [10.838, 1.599, 14.806], [4.023, 1.015, 11.223], [1.187, 10.359, 0.79], [4.33, 7.917, 1.261], [12.915, 2.469, 5.964], [11.968, 10.806, 6.903], [0.502, 1.825, 4.674], [6.019, 6.232, 4.432], [1.794, 14.436, 2.797], [14.546, 7.845, 0.947], [13.296, 8.989, 13.537], [0.699, 11.201, 5.201], [8.11, 10.656, 7.865], [10.346, 4.001, 10.326], [7.185, 10.025, 10.578], [4.179, 13.067, 11.711], [7.128, 4.072, 7.69], [8.297, 8.845, 13.968], [10.452, 14.099, 6.745], [10.783, 1.215, 10.783], [1.089, 10.24, 10.774], [13.366, 10.757, 9.736], [12.861, 1.377, 12.779], [4.555, 11.237, 3.715], [13.07, 7.219, 9.538], [4.958, 7.261, 12.31], [0.709, 14.925, 11.026], [12.803, 2.204, 1.872], [11.567, 12.984, 3.364], [9.66, 11.779, 5.179], [0.051, 7.225, 7.34], [11.231, 4.643, 2.522], [4.116, 3.855, 6.024], [1.805, 14.008, 13.602], [7.364, 6.847, 6.935], [2.981, 4.305, 14.203], [1.379, 0.329, 6.979], [8.394, 6.797, 1.087], [7.935, 0.407, 7.405]], "Te": [[10.63, 12.562, 13.033], [7.039, 1.126, 4.872], [13.109, 9.017, 5.025], [13.985, 4.613, 0.524], [5.299, 10.011, 6.394], [6.121, 13.107, 7.647], [7.207, 8.511, 3.056], [11.614, 10.665, 1.327], [1.501, 9.56, 7.921], [6.665, 13.388, 13.856], [5.678, 5.569, 0.294], [8.838, 4.552, 4.015], [9.849, 3.283, 7.589], [2.112, 7.407, 14.353], [5.518, 9.716, 14.228], [3.946, 1.486, 7.595], [11.127, 1.055, 4.245], [12.835, 0.598, 8.887], [2.189, 12.876, 9.587], [4.406, 4.582, 10.836], [10.271, 8.57, 8.365], [3.571, 12.751, 1.219], [3.775, 1.709, 3.095], [0.959, 3.332, 8.531], [10.998, 7.569, 12.659], [14.737, 12.081, 2.549], [1.184, 3.283, 12.177], [6.823, 1.125, 10.515], [4.326, 1.662, 13.996], [0.226, 0.658, 0.443], [7.724, 6.896, 11.592], [9.937, 12.579, 9.213], [9.383, 14.164, 1.915], [4.567, 9.064, 10.067], [2.894, 13.125, 5.42], [10.023, 4.199, 13.922], [0.035, 7.483, 11.733], [13.159, 4.331, 9.329], [12.988, 5.041, 4.694], [13.761, 13.147, 6.248], [7.62, 2.306, 1.605], [2.159, 5.772, 3.074]]}}, "structure_relaxed_by_dft": {"cubic_cell_side_angstrom": 15.248, "positions_angstrom": {"Sb": [[11.361, 7.399, 1.735], [7.352, 4.407, 10.9], [7.264, 3.213, 14.136], [15.195, 12.093, 13.668], [1.659, 3.464, 1.514], [4.28, 5.915, 8.249], [5.815, 0.196, 1.521], [13.815, 4.198, 12.82], [12.994, 13.235, 15.194], [1.408, 4.239, 5.864], [7.289, 14.107, 3.705], [9.276, 11.818, 0.324], [10.232, 6.496, 5.988], [1.695, 5.859, 9.437], [10.682, 8.773, 4.169], [13.489, 13.661, 11.194], [2.724, 9.572, 3.51], [6.85, 13.144, 10.638], [3.749, 7.953, 5.709], [11.145, 10.124, 11.063], [8.258, 0.729, 12.926], [10.911, 1.795, 15.053], [4.031, 0.904, 11.483], [1.258, 10.742, 0.766], [3.941, 7.531, 1.484], [13.253, 2.471, 6.16], [12.25, 11.086, 6.955], [0.489, 1.699, 4.846], [6.09, 6.617, 4.55], [1.993, 14.751, 2.801], [14.95, 8.272, 0.804], [13.699, 9.135, 13.555], [0.752, 11.524, 5.232], [8.346, 10.822, 8.068], [10.506, 4.077, 10.556], [7.312, 10.335, 10.728], [4.301, 13.248, 12.014], [7.317, 4.292, 7.921], [8.571, 9.225, 14.357], [10.68, 14.408, 6.963], [10.956, 1.262, 10.985], [1.178, 10.375, 10.889], [13.775, 11.113, 9.867], [12.925, 1.455, 13.068], [4.771, 11.408, 3.983], [13.328, 7.201, 9.772], [5.204, 7.576, 12.681], [0.756, 15.112, 11.153], [12.984, 2.386, 1.742], [11.81, 13.463, 3.447], [10.027, 12.148, 5.292], [15.24, 7.191, 7.566], [11.364, 4.658, 2.742], [4.21, 3.758, 6.211], [1.734, 14.349, 13.837], [7.577, 7.057, 7.05], [3.028, 4.313, 14.259], [1.473, 0.258, 7.15], [8.482, 7.258, 1.242], [8.1, 0.318, 7.585]], "Te": [[10.815, 12.903, 13.408], [7.212, 1.238, 5.106], [13.343, 9.155, 5.17], [14.296, 4.614, 0.493], [5.139, 10.194, 6.653], [6.379, 13.282, 7.75], [7.321, 8.86, 3.323], [11.852, 11.02, 1.436], [1.539, 9.461, 8.154], [6.918, 13.719, 13.923], [5.482, 5.477, 0.254], [8.951, 4.762, 4.161], [9.976, 3.395, 7.847], [2.046, 7.606, 14.564], [5.796, 9.798, 14.452], [4.072, 1.356, 7.653], [11.356, 1.073, 4.577], [13.154, 0.638, 9.228], [2.306, 12.919, 9.836], [4.543, 4.678, 10.832], [10.525, 8.709, 8.655], [3.772, 13.036, 1.366], [3.931, 1.733, 3.057], [0.82, 3.359, 8.507], [11.396, 7.703, 12.831], [15.105, 12.371, 2.636], [1.035, 3.077, 12.213], [6.678, 1.238, 10.591], [4.404, 1.745, 14.178], [0.34, 0.702, 0.516], [7.914, 6.916, 12.161], [10.112, 12.688, 9.376], [9.574, 14.644, 2.105], [4.777, 9.249, 10.341], [2.898, 13.422, 5.567], [10.055, 4.313, 14.144], [0.112, 7.515, 11.832], [13.244, 4.341, 9.648], [13.294, 4.987, 4.747], [14.063, 13.348, 6.321], [7.752, 2.447, 1.55], [2.171, 5.904, 3.027]]}}, "structure_as_vasp_had_left_it": {"cubic_cell_side_angstrom": 15.25, "positions_angstrom": {"Sb": [[11.368, 7.397, 1.734], [7.353, 4.403, 10.918], [7.269, 3.225, 14.141], [15.219, 12.091, 13.652], [1.663, 3.43, 1.518], [4.287, 5.928, 8.253], [5.809, 0.182, 1.501], [13.815, 4.205, 12.828], [13.015, 13.239, 15.192], [1.401, 4.248, 5.872], [7.288, 14.081, 3.692], [9.275, 11.839, 0.308], [10.243, 6.489, 5.997], [1.693, 5.871, 9.444], [10.689, 8.778, 4.174], [13.494, 13.675, 11.181], [2.715, 9.56, 3.502], [6.865, 13.141, 10.658], [3.75, 7.954, 5.717], [11.137, 10.146, 11.062], [8.281, 0.733, 12.938], [10.914, 1.78, 15.057], [4.04, 0.912, 11.461], [1.272, 10.731, 0.762], [3.932, 7.514, 1.513], [13.247, 2.48, 6.175], [12.236, 11.086, 6.99], [0.479, 1.7, 4.848], [6.101, 6.625, 4.553], [1.979, 14.744, 2.81], [14.937, 8.269, 0.809], [13.698, 9.149, 13.553], [0.742, 11.518, 5.241], [8.315, 10.838, 8.044], [10.505, 4.097, 10.571], [7.314, 10.318, 10.719], [4.286, 13.247, 12.008], [7.31, 4.29, 7.93], [8.578, 9.236, 14.35], [10.685, 14.42, 6.947], [10.945, 1.269, 10.98], [1.19, 10.375, 10.888], [13.782, 11.114, 9.858], [12.929, 1.448, 13.06], [4.759, 11.423, 3.966], [13.321, 7.225, 9.776], [5.2, 7.577, 12.701], [0.769, 15.126, 11.138], [13.001, 2.361, 1.748], [11.816, 13.43, 3.438], [10.015, 12.134, 5.295], [15.234, 7.191, 7.556], [11.353, 4.644, 2.73], [4.213, 3.759, 6.217], [1.755, 14.359, 13.827], [7.581, 7.061, 7.065], [3.029, 4.311, 14.263], [1.456, 0.251, 7.158], [8.479, 7.275, 1.247], [8.098, 0.336, 7.575]], "Te": [[10.838, 12.908, 13.392], [7.176, 1.219, 5.086], [13.352, 9.16, 5.199], [14.291, 4.606, 0.506], [5.137, 10.209, 6.655], [6.381, 13.287, 7.758], [7.339, 8.883, 3.346], [11.854, 11.016, 1.432], [1.539, 9.466, 8.14], [6.932, 13.716, 13.931], [5.491, 5.477, 0.244], [8.942, 4.763, 4.165], [9.981, 3.405, 7.853], [2.046, 7.602, 14.578], [5.797, 9.82, 14.451], [4.063, 1.36, 7.677], [11.354, 1.062, 4.592], [13.153, 0.647, 9.213], [2.324, 12.921, 9.817], [4.537, 4.681, 10.843], [10.545, 8.724, 8.631], [3.767, 13.029, 1.35], [3.926, 1.734, 3.049], [0.816, 3.359, 8.521], [11.395, 7.702, 12.837], [15.108, 12.37, 2.631], [1.035, 3.071, 12.216], [6.705, 1.228, 10.588], [4.42, 1.743, 14.169], [0.32, 0.699, 0.518], [7.918, 6.917, 12.175], [10.099, 12.686, 9.383], [9.584, 14.645, 2.104], [4.76, 9.249, 10.349], [2.902, 13.424, 5.559], [10.07, 4.313, 14.154], [0.127, 7.526, 11.834], [13.25, 4.354, 9.654], [13.287, 4.991, 4.739], [14.074, 13.359, 6.325], [7.758, 2.435, 1.554], [2.164, 5.885, 3.049]]}}, "notes_on_the_results": {"why_null": "Values of youngs_modulus_gpa, bulk_modulus_gpa and shear_modulus_gpa that aren't known to be sound are left out."}, "run_times": ["melt and quench on a learned NEP in LAMMPS, and an anneal on PET-MAD-S 1.6, 6 runs (98 to 102 atoms): 1,273 to 1,365 s each on 4 vCPUs (AMD EPYC).", "r²SCAN+rVV10 relaxation in our DFT code, 4 runs (98 to 102 atoms): 73 to 157 s each on 8 vCPUs (Intel Xeon).", "r²SCAN optical spectrum and HSE06 levels in our DFT code, 4 runs (98 to 102 atoms): 117 to 228 s each on 16 vCPUs (AMD EPYC, Intel Xeon)."]}